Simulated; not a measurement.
{"formula": "SrGe2As2", "space_group": "R-3m", "property": "Bader charges", "method": {"name": "r²SCAN+rVV10, with Bader's analysis of the density", "program": "our DFT code", "known_error": "In our tests on over 100 crystals, our DFT code's and VASP's mean charges of an element differed by 0.01 e in the median, and by about 0.3 e at most, in perchlorates, where our DFT code's match a calculation with all the electrons."}, "notes": ["A Bader charge is not an oxidation state: in a salt it's usually smaller, and in an alloy it also counts how the atoms share the space.", "Our own script averages the atoms' charges, and gives any maximum of the density on a bond between two like atoms of a non-metal or metalloid to those atoms.", "Electrons between the atoms, as in an electride, count as an atom's unless the density has a maximum there."], "caution": "The crystal's structure or ground state is in some doubt; see the notes after the results.", "structure": {"cell": {"a": 4.002, "c": 25.592}, "sites": [["Sr", "3a", 0, 0, 0], ["Ge", "6c", 0, 0, 0.2051], ["As", "6c", 0, 0, 0.4143]], "relaxed_in": "r²SCAN+rVV10", "starting_structure": "a calculated one from the Alexandria database"}, "values": {"mean_charges_e": {"Sr": 1.36, "Ge": 0.36, "As": -1.04}, "mean_basin_volumes_Å3": {"Sr": 19.4, "Ge": 19.8, "As": 29.7}}, "ground_state": {"method": "r²SCAN+rVV10", "program": "our DFT code", "energy_above_hull_meV_per_atom": 113, "magnetic_order": "none"}, "notes_on_the_results": {"notes": ["The remaining notes are on the crystal's structure and ground state.", "Another structure of this formula, one built by analogy with a form of BaGe₂As₂, in space group P4_2mc, lies 85 meV per atom below the crystal.", "The ground state's bands, in r²SCAN+rVV10, touch or overlap only slightly, and that functional can close a real gap."]}, "run_times": {"this_property": ["Our DFT code, r²SCAN+rVV10 single point with Bader charges (5 atoms, 800 k-points): 15 s on 4 vCPUs (AMD EPYC)."]}}